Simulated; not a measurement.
{"formula": "Mg2Pd8Zn", "space_group": "P4/mmm", "property": "relaxed structure and formation energy", "method": {"name": "r²SCAN", "program": "dft", "known_error": "On alloys and other crystals with few anions or none in our tests, it missed measured formation enthalpies by 0.05 eV per atom and volumes by 1.5% on average. Its competing phases and elements may have used any of our builds. Put on one zero, their energies agreed within 0.13 meV per atom in nine of ten, but about one magnetic run in fifty ended in another state."}, "notes": ["A learned potential took the relaxation's first steps, and DFT finished it. No distortion of lower symmetry was looked for, except any that an order of spins or orbitals brings, so the crystal may be unstable against one.", "The hull is built from a list of measured and predicted phases of these elements, in the same method. Most of those were relaxed by a learned potential and then loosely by DFT, which in a few left the potential's cell as it was.", "In our tests the cohesive energies of 22 transition metals missed by 0.4 eV per atom on average, and a compound carries its elements' errors in proportion.", "The states at the Fermi level are averaged over about 0.1 eV.", "A label such as Pd1 counts that element's sites, in the structure's order.", "The formation energy is relative to hcp Mg, fcc Pd (ferromagnetic in r²SCAN, unlike the real metal; the moments lower that metal by about 10 meV per Pd atom) and hcp Zn.", "Our list of phases has no other structure of this formula, so none was compared."], "values": {"formation_energy_eV_per_atom": -0.381, "energy_above_hull_meV_per_atom": 92, "cohesive_energy_eV_per_atom": 3.81, "band_gap_eV": 0.0, "states_at_fermi_level_per_eV_per_atom": 0.8, "unenhanced_sommerfeld_coefficient_mJ_per_K2_per_mol_of_atoms": 1.89, "density_g_per_cm3": 9.39, "volume_Å3_per_atom": 15.52, "magnetic_order": "none", "dimensions_of_bonding": 3, "is_polar": false, "nearest_neighbours_Å": {"Pd–Zn": 2.51, "Mg–Pd": 2.75, "Pd–Pd": 2.77}, "neighbours": {"Mg": "12 Pd (4 at 2.75, 4 at 2.80 and 4 at 2.81 Å) [cuboctahedron]", "Pd1": "4 Mg at 2.75 Å and 8 Pd (4 at 2.78 and 4 at 2.81 Å) [cuboctahedron]", "Pd2": "8 Pd (4 at 2.77 and 4 at 2.78 Å) and 4 Mg at 2.81 Å [cuboctahedron]", "Pd3": "2 Zn at 2.51 Å (105° apart), 7 Pd (2 at 2.77, 4 at 2.81 and 1 at 3.05 Å) and 2 Mg at 2.80 Å", "Zn": "8 Pd at 2.51 Å [cube]"}, "shortest_distances_of_other_pairs_Å": {"Mg–Zn": 3.49, "Mg–Mg": 3.79, "Zn–Zn": 3.98}, "lowest_mixture_of_other_formulas": [{"formula": "MgPd3", "space_group": "I4/mmm", "share_of_atoms": 0.727, "formation_energy_eV_per_atom": -0.471, "structure_is_from": "the Materials Project"}, {"formula": "Pd2Zn", "space_group": "Pnma", "share_of_atoms": 0.273, "formation_energy_eV_per_atom": -0.48, "structure_is_from": "the Materials Project"}], "energy_above_that_mixture_meV_per_atom": 92}, "structure": {"cell": {"a": 3.98, "c": 10.78}, "sites": [["Mg", "2g", 0, 0, 0.3242], ["Pd", "2e", 0, 0.5, 0.5], ["Pd", "2h", 0.5, 0.5, 0.3202], ["Pd", "4i", 0, 0.5, 0.1416], ["Zn", "1a", 0, 0, 0]], "relaxed_in": "r²SCAN", "before_relaxation": {"source": "a calculated one from the Alexandria database", "space_group": "P4/mmm", "cell": {"a": 4.02, "c": 10.898}, "sites": [["Mg", "2g", 0, 0, 0.3248], ["Pd", "2e", 0, 0.5, 0.5], ["Pd", "2h", 0.5, 0.5, 0.3211], ["Pd", "4i", 0, 0.5, 0.1427], ["Zn", "1a", 0, 0, 0]]}}, "notes_on_the_results": {"notes": ["No lower state came from starting with parallel or opposed spins. The first, coarse run had moments, which died in the relaxation."]}, "run_times": {"relaxation_and_ground_state": ["The learned potential PET-MAD, first guess at the structure, which DFT may not use (11 atoms): 12 s on 4 vCPUs (AMD EPYC).", "r²SCAN single point, 16 runs (11 atoms): from 16 s to 74 s (both of those: 196 k-points, spin-polarised, light settings) on 4 vCPUs (Intel Xeon), summing to 9.4 min.", "r²SCAN single point, 2 runs (22 atoms, spin-polarised, light settings): 16 s (98 k-points) and 29 s (100 k-points) on 16 vCPUs.", "r²SCAN relaxation, 2 runs (11 atoms, 256 k-points, spin-polarised, 5 steps): 40 to 46 s each on 16 vCPUs (Intel Xeon).", "r²SCAN single point with band energies (11 atoms, 256 k-points, bands at 126 k-points): 12 s on 16 vCPUs (Intel Xeon).", "Together these used 77 vCPU-minutes."]}}